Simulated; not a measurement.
{"formula": "Nb4CrRu3", "space_group": "P4/mmm", "property": "orbital make-up of the electronic states", "method": {"name": "r²SCAN, with Löwdin's projections of the states", "program": "our DFT code", "known_error": "In our tests on 61 crystals, our DFT code and VASP agreed within 0.05 eV on a centre and 1 point on a share nine times in ten, but another choice of orbitals often changes a share by 10 to 60% of itself, and typically moves a centre by 0.1 eV, or by 0.3 for an early metal's d and 0.7 for a metal's p."}, "notes": ["Our DFT code projects the states on free atoms' orbitals, made orthogonal by Löwdin's method, and our own script averages over energy, so counts and shares are approximate.", "A shell's centre is the mean energy of the middle 80% of its filled states, over all its element's atoms, and its marks are the means around their 10% and 90% points. Its count includes its share of the bonds, so a formally empty shell has one too.", "Energies are from the Fermi level, and states are counted down to −12 eV, or −17 for Nb 4d and Cr 3d. A shell may have gaps between its marks, so its centre is a mean and needn't be a level. Weight in a distant band can pull a mark far out, and the centre too.", "Densities of states are of both spins, and are converged to about 5%, except beside narrow peaks and in dips. Those at the Fermi level are averaged over about 0.1 eV, so beside a steep edge they take in its tail.", "The rest of the states lies in shells that aren't named, such as most elements' outer s, or in no orbital, as between the atoms. Most metals' empty p shells aren't projected on, so their neighbours' counts and shares take in part of that weight.", "The remaining notes are on the crystal's structure and ground state.", "r²SCAN puts the magnetic metals Cr, Fe and Co too low in energy beside many of their compounds, so one that has been made can seem unstable, most of all where that element is among its competing phases."], "caution": "The crystal's structure or ground state is in some doubt; see the notes after the results.", "structure": {"cell": {"a": 3.115, "c": 12.77}, "sites": [["Nb", "2g", 0, 0, 0.1168], ["Nb", "2g", 0, 0, 0.3729], ["Cr", "1c", 0.5, 0.5, 0], ["Ru", "1d", 0.5, 0.5, 0.5], ["Ru", "2h", 0.5, 0.5, 0.2463]], "relaxed_in": "r²SCAN", "starting_structure": "a calculated one from the Alexandria database"}, "values": {"filled_shells": {"Nb 4d": {"electrons_per_atom": 4.1, "centre_eV": -3.17, "lower_mark_eV": -5.1, "upper_mark_eV": -0.9}, "Cr 3d": {"electrons_per_atom": 5.2, "centre_eV": -1.81, "lower_mark_eV": -3.7, "upper_mark_eV": -0.7}, "Ru 4d": {"electrons_per_atom": 7.3, "centre_eV": -3.44, "lower_mark_eV": -5.1, "upper_mark_eV": -1.5}}, "states_at_the_fermi_level_per_eV_per_atom": 0.81, "mean_states_per_eV_per_atom_in_ranges_from_the_fermi_level": {"−1.5 to 0 eV": 0.64, "−0.3 to 0 eV": 0.63, "0 to 0.3 eV": 1.05, "0 to 1.5 eV": 1.35}, "shares_at_the_fermi_level_percent": {"Nb 4d": 51, "Ru 4d": 36, "Cr 3d": 6, "the rest": 7}, "states_at_the_fermi_level_per_eV_per_atom_of_its_element": {"Nb 4d": 0.82, "Cr 3d": 0.37, "Ru 4d": 0.79}}, "ground_state": {"method": "r²SCAN", "program": "our DFT code", "energy_above_hull_meV_per_atom": 71, "magnetic_order": "ferromagnetic"}, "notes_on_the_results": {"notes": ["Within 1.5 eV of the Fermi level the density of states, per eV and atom and averaged over about 0.1 eV, is highest (1.64) at +1.35 eV. Within 1.5 eV of the Fermi level it is lowest (0.44) at −0.40 eV.", "The remaining notes are on the crystal's structure and ground state.", "DFT often gives a metal weak moments that the real one lacks, so this one's may not be real.", "The ground state leaves out spin–orbit coupling, which is strong on Ru, and can change or remove the moments, and with them the order and any gap."]}, "run_times": {"this_property": ["Our DFT code, r²SCAN single point with density of states, 2 runs (8 atoms, 2,646-point k-mesh for the density of states, spin-polarised): 32 s (363 k-points) and 59 s (1,445 k-points) on 16 vCPUs (AMD EPYC)."]}}